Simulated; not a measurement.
{"formula": "Fe2(HPO3)3", "space_group": "P6_3/m", "property": "vacancy", "of": {"defect": "H vacancy", "charge": 0}, "method": {"name": "r²SCAN+U (U = 2.5 eV on Fe) supercell, relaxed in a fixed cell", "program": "dft", "known_error": ""}, "notes": ["It is in an antiferromagnetic supercell of 102 atoms that repeats every 10.9 Å.", "No start put an electron or a hole on a chosen atom, so a lower state in which one is trapped may have been missed.", "In the compound the chemical potential of H is at most its element's, and wherever it is lower, the vacancy costs less by as much.", "Only the neutral defect was calculated, though in a crystal with a gap a charged one may cost less.", "The remaining notes are on the crystal's structure and ground state.", "In our tests on oxides, the gap in r²SCAN with a U missed measured ones by 0.5 eV on average, and was about as often too wide as too narrow.", "r²SCAN+U can choose the wrong magnetic order, or give one to a crystal that really has none."], "values": {"formation_energy_with_its_atom_put_in_its_element_eV": 0.82, "the_same_with_no_atom_moved_eV": 1.76, "element_as": "H₂ molecules", "change_of_net_moment_muB": 1.0}, "structure": {"cell": {"a": 8.055, "c": 7.4}, "sites": [["Fe", "4f", "1/3", "2/3", 0.0483], ["H", "6h", 0.0244, 0.1824, 0.25], ["P", "6h", 0.3554, 0.0465, 0.25], ["O", "6h", 0.1282, 0.5139, 0.25], ["O", "12i", 0.1632, 0.7308, 0.5779]], "relaxed_in": "r²SCAN+U (U = 2.5 eV on Fe)", "starting_structure": "a measured one from the Crystallography Open Database"}, "ground_state": {"method": "r²SCAN+U", "program": "dft", "energy_above_hull_meV_per_atom": 65, "magnetic_order": "antiferromagnetic"}, "notes_on_the_results": {"notes": ["Relaxing moves the nearest atom, P, by 0.98 Å outwards. The distances that shorten by 0.4 Å or more, to under 3.6 Å, are 1 O–P from 3.59 to 1.70 Å, 1 Fe–P from 3.27 to 2.83 Å, 1 P–P from 4.18 to 3.03 Å, 1 Fe–O from 3.87 to 3.31 Å, 1 O–P from 3.59 to 3.18 Å, 1 O–O from 2.93 to 2.44 Å and 5 more, which may include new bonds. One further O atom moves by 1.0 Å.", "The crystal's gap in r²SCAN+U is 3.07 eV, and the vacancy leaves 1.0 electrons in it, about 0.5 eV above the valence band, and 1.0 electrons in it, about 0.9 eV above the valence band, and 1.0 electrons in it, about 2.1 eV above the valence band. Its empty levels lie down to about 0.1 eV under the conduction band.", "A learned potential (PET-OMat) gave DFT its first guess, and found no other low minimum by pushing the atoms around this vacancy. Also relaxed: the same site from the undistorted crystal, 0.92 eV higher (its largest move is O's 0.05 Å and its highest filled level lies about 1.5 eV above the valence band)."]}, "run_times": {"this_property": ["The learned potential PET-OMat, relaxations of a supercell with a vacancy (101 atoms, 1 defect position): 5.7 min on 16 vCPUs (AMD EPYC).", "r²SCAN+U relaxation in a fixed cell, 3 runs (9 k-points, spin-polarised): from 2.5 min (101 atoms, 6 steps) to 3.7 min (102 atoms, 8 steps) on 16 vCPUs, summing to 9.0 min.", "r²SCAN+U single point, 4 runs (spin-polarised): from 8 s (34 atoms, 3×3×3 k-mesh) to 1.9 min (101 atoms, 3×3×3 k-mesh) on 16 vCPUs, summing to 3.5 min.", "Together these used 4.8 vCPU-hours.", "Its runs, timed or not, include those on the perfect crystal, but not any shared ones behind its element's energy."]}}